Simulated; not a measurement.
{"material": "amorphous Ta₀.₆Al₀.₄O₂.₁ on SiGe", "family": "amorphous insulators on silicon, germanium and other cubic channels", "design": {"channel": "SiGe", "host": "Ta", "guest": "Al", "share": 0.4, "nitrogen": 0}, "what": "one periodic stack of amorphous Ta₀.₆Al₀.₄O₂.₁ and SiGe(001), with two interfaces", "formula": "Al16Ta24Ge44O100Si44", "method": "A stack is periodic, with two abrupt interfaces on SiGe(001), and has no native oxide, interlayer, hydrogen or fixed charge. The insulator has just enough extra anions to take the electrons of the faces' cut bonds. The channel is an unstrained, ordered cell of eight atoms, and not a random alloy. The insulator was melted and quenched between the faces by the learned potential PET-MAD, with every mass set to 25 u, under restraints that keep the channel whole, its back bonds free of anions, the anions apart and the film unpolarised. Then r²SCAN relaxed it for up to about eight steps at one k-point, with the channel's inner planes held, and lined up the two sides by the potentials at their atoms. The insulator's edges are medians over 6 cells of the glass alone, which PET-MAD quenched and r²SCAN relaxed. They are from PBE0 with 1/ε∞ of exact exchange, in one snapshot of PET-MAD's zero-point and 300 K vibrations. The channel's edges are HSE06's at r²SCAN's lattice, with the valence edge raised as spin–orbit coupling raises r²SCAN's. The code is our DFT code, but for the channel's lattice and spin–orbit shift and the glass's ε∞, which are VASP's.", "check_against_measurements": {"summary": "This method failed its check, against internal photoemission from one group on 12 channels and photoemission from seven groups on silicon. Between channels, a change in the insulator's conduction edge over the channel's valence edge was 0.68 eV off (root mean square), where 0.5 was allowed and predicting no change gives 0.70. A change of insulator was 0.69 eV off for electrons, against 0.64, and 0.87 for holes, against 0.92. Without silica, both were about twice as far off as predicting no change. Against internal photoemission, the conduction edges of insulators other than silica lay 0.5 eV too low on silicon, on average, and 0.5 eV too high on germanium. Barriers for holes were 0.7 eV too high on average, and Al₂O₃'s and HfO₂'s on silicon 0.9 to 2.3 eV too high. Nine of the alloy channels weren't compared, SiGe among them. The channel's gap, which the barrier for electrons subtracts, is unchecked, as are the density, the permittivity and the bonds.", "properties": {}}, "caveats": ["The potential feels no long-range field, and it sets where the ions near the interface end up, and so the interface's dipole. Melting eight pairs again in r²SCAN moved their mean barriers by up to 0.7 eV, and the standard errors leave that out.", "A stack has a gap if r²SCAN gives it over 0.3 eV at its one k-point. The others are averaged in, and the mean is unsound if they are the majority.", "By our own rule, a cell is partly crystallised if its cations' strongest Bragg peak is over half a perfect crystal's. Glassy ones have 0.15 to 0.4 of it, and some lie between.", "The hybrid's gaps of these glasses can miss those of real films by about 2 eV either way. Silica's is 9.9 eV against a measured 8.9 (Afanas'ev and Stesmans, 2000)."], "this_stack": {"electron_barrier_ev": 1.658, "hole_barrier_ev": 3.828, "r2scan_gap_at_one_k_point_ev": 1.002}, "mean_of_all_stacks": {"electron_barrier_ev": 1.438, "hole_barrier_ev": 4.049, "percent_with_a_gap": 100.0}, "partly_crystallised": false, "strongest_bragg_peak_of_the_cations": 0.197, "mean_atom_of_the_channel_faces": {"bonds_to_insulator_anions": 2.0, "bonds_to_insulator_cations": 0.0, "bonds_along_the_face": 0.0, "share_with_under_four_bonds": 0.0}, "largest_force_left_ev_angstrom": 0.062, "quench_ps": 13.8, "structure_from_learned_potential": {"lattice_angstrom": [[11.106, 0.0, 0.0], [0.0, 11.106, 0.0], [0.0, 0.0, 32.589]], "sites_fractional": [["Si", 0.9828, 0.9843, 0.4269], ["Ge", 0.2572, 0.2652, 0.4327], ["Si", 0.9797, 0.481, 0.4266], ["Ge", 0.2788, 0.7794, 0.4266], ["Si", 0.4788, 0.9951, 0.4315], ["Ge", 0.7751, 0.264, 0.4227], ["Si", 0.4695, 0.4747, 0.4285], ["Ge", 0.7701, 0.7858, 0.4226], ["Si", 0.1225, 0.377, 0.3857], ["Ge", 0.3736, 0.1274, 0.3866], ["Si", 0.1213, 0.8775, 0.3851], ["Ge", 0.3821, 0.6237, 0.3847], ["Si", 0.6174, 0.3756, 0.3861], ["Ge", 0.887, 0.1231, 0.3812], ["Si", 0.6163, 0.8902, 0.3848], ["Ge", 0.8788, 0.6278, 0.3844], ["Si", 0.0079, 0.2523, 0.3408], ["Ge", 0.2461, 0.0032, 0.3424], ["Si", 0.0061, 0.7486, 0.3416], ["Ge", 0.2458, 0.5037, 0.3423], ["Si", 0.5021, 0.2479, 0.3425], ["Ge", 0.7464, 0.0051, 0.3408], ["Si", 0.5057, 0.752, 0.3422], ["Ge", 0.7439, 0.5019, 0.3426], ["Si", 0.1223, 0.125, 0.2982], ["Ge", 0.3778, 0.375, 0.2982], ["Si", 0.1223, 0.625, 0.2982], ["Ge", 0.3778, 0.875, 0.2982], ["Si", 0.6223, 0.125, 0.2982], ["Ge", 0.8778, 0.375, 0.2982], ["Si", 0.6223, 0.625, 0.2982], ["Ge", 0.8778, 0.875, 0.2982], ["Si", 0.0027, 0.0, 0.2556], ["Ge", 0.2472, 0.25, 0.2556], ["Si", 0.0027, 0.5, 0.2556], ["Ge", 0.2472, 0.75, 0.2556], ["Si", 0.5027, 0.0, 0.2556], ["Ge", 0.7472, 0.25, 0.2556], ["Si", 0.5027, 0.5, 0.2556], ["Ge", 0.7472, 0.75, 0.2556], ["Si", 0.1223, 0.375, 0.213], ["Ge", 0.3778, 0.125, 0.213], ["Si", 0.1223, 0.875, 0.213], ["Ge", 0.3778, 0.625, 0.213], ["Si", 0.6223, 0.375, 0.213], ["Ge", 0.8778, 0.125, 0.213], ["Si", 0.6223, 0.875, 0.213], ["Ge", 0.8778, 0.625, 0.213], ["Si", 0.0027, 0.25, 0.1704], ["Ge", 0.2472, 0.0, 0.1704], ["Si", 0.0027, 0.75, 0.1704], ["Ge", 0.2472, 0.5, 0.1704], ["Si", 0.5027, 0.25, 0.1704], ["Ge", 0.7472, 0.0, 0.1704], ["Si", 0.5027, 0.75, 0.1704], ["Ge", 0.7472, 0.5, 0.1704], ["Si", 0.1223, 0.125, 0.1278], ["Ge", 0.3778, 0.375, 0.1278], ["Si", 0.1223, 0.625, 0.1278], ["Ge", 0.3778, 0.875, 0.1278], ["Si", 0.6223, 0.125, 0.1278], ["Ge", 0.8778, 0.375, 0.1278], ["Si", 0.6223, 0.625, 0.1278], ["Ge", 0.8778, 0.875, 0.1278], ["Si", 0.005, 0.9989, 0.0867], ["Ge", 0.254, 0.2405, 0.0854], ["Si", 0.0047, 0.499, 0.0854], ["Ge", 0.2472, 0.7508, 0.0841], ["Si", 0.5072, 0.9976, 0.0831], ["Ge", 0.7512, 0.2432, 0.0855], ["Si", 0.4984, 0.5058, 0.0875], ["Ge", 0.7532, 0.7463, 0.0831], ["Si", 0.122, 0.3654, 0.0468], ["Ge", 0.3819, 0.1165, 0.039], ["Si", 0.1215, 0.8786, 0.0429], ["Ge", 0.3839, 0.6331, 0.0424], ["Si", 0.6167, 0.3725, 0.0501], ["Ge", 0.8878, 0.1218, 0.0435], ["Si", 0.6294, 0.8749, 0.0398], ["Ge", 0.8945, 0.6255, 0.0396], ["Si", 0.0286, 0.2268, 0.0023], ["Ge", 0.231, 0.0095, 0.9954], ["Si", 0.9958, 0.7761, 0.9967], ["Ge", 0.2616, 0.4807, 0.0082], ["Si", 0.4774, 0.2816, 0.0058], ["Ge", 0.7831, 0.9812, 0.9984], ["Si", 0.5355, 0.7261, 0.9994], ["Ge", 0.735, 0.5023, 0.0084], ["O", 0.0749, 0.287, 0.8277], ["O", 0.4305, 0.0434, 0.8866], ["Al", 0.0771, 0.4689, 0.6705], ["Al", 0.4825, 0.6647, 0.9105], ["O", 0.1498, 0.8279, 0.6927], ["Ta", 0.3982, 0.1691, 0.8508], ["Ta", 0.4863, 0.3505, 0.6278], ["O", 0.5254, 0.2708, 0.8784], ["O", 0.0489, 0.6975, 0.8802], ["O", 0.5703, 0.3174, 0.5144], ["O", 0.2143, 0.973, 0.5217], ["Ta", 0.4737, 0.5885, 0.7979], ["O", 0.4565, 0.4916, 0.754], ["Al", 0.8066, 0.0118, 0.5552], ["O", 0.0131, 0.9945, 0.6517], ["Ta", 0.6087, 0.7871, 0.5686], ["Al", 0.0784, 0.1435, 0.8515], ["Ta", 0.2758, 0.824, 0.5263], ["O", 0.7393, 0.4311, 0.9583], ["O", 0.3358, 0.5561, 0.8289], ["O", 0.4474, 0.9542, 0.7176], ["O", 0.8049, 0.4026, 0.5614], ["O", 0.5008, 0.7577, 0.9534], ["O", 0.6205, 0.2876, 0.5906], ["O", 0.4551, 0.4182, 0.6789], ["O", 0.0477, 0.0535, 0.4632], ["O", 0.257, 0.9498, 0.9469], ["O", 0.8803, 0.89, 0.4419], ["Ta", 0.1984, 0.937, 0.8007], ["O", 0.1648, 0.782, 0.7789], ["Ta", 0.7226, 0.783, 0.8554], ["Ta", 0.3265, 0.4071, 0.7207], ["Ta", 0.0872, 0.1334, 0.5167], ["O", 0.7782, 0.045, 0.6086], ["O", 0.5279, 0.0716, 0.4696], ["O", 0.7408, 0.8653, 0.5474], ["O", 0.7588, 0.2716, 0.905], ["O", 0.6122, 0.5221, 0.8218], ["Al", 0.5297, 0.8582, 0.7498], ["Ta", 0.2162, 0.4296, 0.8284], ["O", 0.7084, 0.7381, 0.4686], ["O", 0.7548, 0.8183, 0.8019], ["O", 0.3356, 0.3028, 0.6143], ["O", 0.9368, 0.4772, 0.9094], ["O", 0.3231, 0.6798, 0.9064], ["O", 0.372, 0.3733, 0.9924], ["O", 0.2545, 0.0719, 0.6463], ["Ta", 0.1191, 0.7025, 0.7287], ["O", 0.7959, 0.0245, 0.7621], ["O", 0.0728, 0.1467, 0.7085], ["O", 0.5535, 0.9821, 0.784], ["O", 0.9897, 0.2866, 0.5158], ["O", 0.5309, 0.5094, 0.9151], ["Ta", 0.4152, 0.0886, 0.7509], ["O", 0.9509, 0.1192, 0.8839], ["O", 0.784, 0.9088, 0.8872], ["O", 0.3855, 0.8899, 0.4474], ["O", 0.104, 0.5563, 0.6265], ["Al", 0.2841, 0.1565, 0.6007], ["Ta", 0.1704, 0.6337, 0.9191], ["O", 0.9571, 0.2856, 0.9652], ["O", 0.8856, 0.3736, 0.4428], ["O", 0.8879, 0.8653, 0.9818], ["O", 0.5937, 0.1521, 0.7326], ["O", 0.9215, 0.7392, 0.614], ["O", 0.3109, 0.3175, 0.8549], ["O", 0.0083, 0.528, 0.473], ["Ta", 0.041, 0.6554, 0.5877], ["O", 0.5498, 0.2598, 0.9626], ["O", 0.1661, 0.1645, 0.5664], ["O", 0.7161, 0.3662, 0.694], ["O", 0.0651, 0.026, 0.8142], ["O", 0.2459, 0.5935, 0.7244], ["Ta", 0.6393, 0.425, 0.5511], ["Ta", 0.6684, 0.1238, 0.788], ["O", 0.6669, 0.7283, 0.6171], ["O", 0.5637, 0.9318, 0.5998], ["O", 0.3283, 0.0643, 0.8054], ["Ta", 0.7932, 0.085, 0.8946], ["O", 0.1282, 0.1323, 0.986], ["O", 0.4289, 0.1159, 0.5812], ["O", 0.0131, 0.5683, 0.708], ["O", 0.3688, 0.3802, 0.444], ["O", 0.9326, 0.3349, 0.7472], ["O", 0.2426, 0.3898, 0.7736], ["Al", 0.7293, 0.4384, 0.8001], ["O", 0.2472, 0.8888, 0.8535], ["O", 0.5668, 0.7321, 0.8699], ["O", 0.7436, 0.483, 0.4953], ["O", 0.8619, 0.4316, 0.8301], ["O", 0.2182, 0.1193, 0.8758], ["O", 0.5218, 0.5532, 0.4653], ["O", 0.5676, 0.1837, 0.6513], ["Al", 0.6743, 0.2143, 0.6914], ["O", 0.1697, 0.7496, 0.5655], ["O", 0.9488, 0.0506, 0.5386], ["Al", 0.2833, 0.9833, 0.8958], ["O", 0.2055, 0.2204, 0.481], ["O", 0.2002, 0.5179, 0.9601], ["Al", 0.9756, 0.3725, 0.7963], ["O", 0.7782, 0.5254, 0.7584], ["Al", 0.7938, 0.7457, 0.6482], ["O", 0.1467, 0.4989, 0.8803], ["O", 0.9785, 0.5526, 0.5491], ["Ta", 0.9687, 0.5573, 0.8613], ["O", 0.2381, 0.0062, 0.7425], ["Al", 0.9506, 0.2411, 0.7033], ["Ta", 0.6, 0.356, 0.9187], ["O", 0.5206, 0.481, 0.593], ["Ta", 0.8338, 0.4816, 0.7071], ["O", 0.0827, 0.7273, 0.9608], ["Al", 0.8589, 0.0194, 0.6539], ["O", 0.7024, 0.0963, 0.8464], ["O", 0.4979, 0.1907, 0.8022], ["O", 0.8208, 0.6523, 0.8635], ["O", 0.6343, 0.6202, 0.9968], ["O", 0.0581, 0.512, 0.8089], ["Ta", 0.9067, 0.4305, 0.5115], ["O", 0.9515, 0.3723, 0.6709], ["O", 0.6583, 0.7918, 0.7298], ["O", 0.9473, 0.7769, 0.7442], ["O", 0.7189, 0.2836, 0.7898], ["O", 0.7549, 0.0583, 0.9512], ["O", 0.7934, 0.6136, 0.6765], ["Ta", 0.8048, 0.8611, 0.7434], ["Al", 0.864, 0.3621, 0.9338], ["Ta", 0.1493, 0.0129, 0.6851], ["O", 0.8238, 0.1486, 0.6857], ["O", 0.4653, 0.7462, 0.78], ["O", 0.3622, 0.2351, 0.727], ["Ta", 0.5868, 0.0983, 0.5966], ["O", 0.8122, 0.8822, 0.6793], ["O", 0.2378, 0.7374, 0.4786], ["O", 0.7473, 0.1988, 0.4699], ["O", 0.4365, 0.8058, 0.5443], ["O", 0.6701, 0.0969, 0.5423], ["Al", 0.6176, 0.1722, 0.497], ["O", 0.2013, 0.3875, 0.6844], ["O", 0.6208, 0.6222, 0.5411], ["Al", 0.65, 0.6098, 0.4874]]}, "structure_after_r2scan": {"lattice_angstrom": [[11.106, 0.0, 0.0], [0.0, 11.106, 0.0], [0.0, 0.0, 32.589]], "sites_fractional": [["Si", 0.9821, 0.9815, 0.4247], ["Ge", 0.256, 0.2658, 0.4304], ["Si", 0.9771, 0.48, 0.4244], ["Ge", 0.2793, 0.7783, 0.4242], ["Si", 0.4799, 0.9942, 0.4282], ["Ge", 0.7717, 0.2619, 0.4213], ["Si", 0.4688, 0.4737, 0.4264], ["Ge", 0.7691, 0.7833, 0.4213], ["Si", 0.1215, 0.3764, 0.3851], ["Ge", 0.3719, 0.1282, 0.3854], ["Si", 0.1221, 0.8754, 0.3843], ["Ge", 0.3816, 0.6236, 0.3834], ["Si", 0.6163, 0.3731, 0.3853], ["Ge", 0.8857, 0.1228, 0.3805], ["Si", 0.6181, 0.8878, 0.3838], ["Ge", 0.8776, 0.6278, 0.3835], ["Si", 0.0067, 0.2519, 0.3401], ["Ge", 0.246, 0.002, 0.3414], ["Si", 0.0056, 0.7483, 0.3408], ["Ge", 0.2453, 0.5024, 0.3414], ["Si", 0.5009, 0.2475, 0.3415], ["Ge", 0.7466, 0.0036, 0.3399], ["Si", 0.5056, 0.7521, 0.3413], ["Ge", 0.7435, 0.5, 0.3419], ["Si", 0.1223, 0.125, 0.2982], ["Ge", 0.3778, 0.375, 0.2982], ["Si", 0.1223, 0.625, 0.2982], ["Ge", 0.3778, 0.875, 0.2982], ["Si", 0.6223, 0.125, 0.2982], ["Ge", 0.8778, 0.375, 0.2982], ["Si", 0.6223, 0.625, 0.2982], ["Ge", 0.8778, 0.875, 0.2982], ["Si", 0.0027, 0.0, 0.2556], ["Ge", 0.2472, 0.25, 0.2556], ["Si", 0.0027, 0.5, 0.2556], ["Ge", 0.2472, 0.75, 0.2556], ["Si", 0.5027, 0.0, 0.2556], ["Ge", 0.7472, 0.25, 0.2556], ["Si", 0.5027, 0.5, 0.2556], ["Ge", 0.7472, 0.75, 0.2556], ["Si", 0.1223, 0.375, 0.213], ["Ge", 0.3778, 0.125, 0.213], ["Si", 0.1223, 0.875, 0.213], ["Ge", 0.3778, 0.625, 0.213], ["Si", 0.6223, 0.375, 0.213], ["Ge", 0.8778, 0.125, 0.213], ["Si", 0.6223, 0.875, 0.213], ["Ge", 0.8778, 0.625, 0.213], ["Si", 0.0027, 0.25, 0.1704], ["Ge", 0.2472, 0.0, 0.1704], ["Si", 0.0027, 0.75, 0.1704], ["Ge", 0.2472, 0.5, 0.1704], ["Si", 0.5027, 0.25, 0.1704], ["Ge", 0.7472, 0.0, 0.1704], ["Si", 0.5027, 0.75, 0.1704], ["Ge", 0.7472, 0.5, 0.1704], ["Si", 0.1223, 0.125, 0.1278], ["Ge", 0.3778, 0.375, 0.1278], ["Si", 0.1223, 0.625, 0.1278], ["Ge", 0.3778, 0.875, 0.1278], ["Si", 0.6223, 0.125, 0.1278], ["Ge", 0.8778, 0.375, 0.1278], ["Si", 0.6223, 0.625, 0.1278], ["Ge", 0.8778, 0.875, 0.1278], ["Si", 0.003, 0.0001, 0.0863], ["Ge", 0.2527, 0.2412, 0.0854], ["Si", 0.0035, 0.4992, 0.0853], ["Ge", 0.2475, 0.7509, 0.084], ["Si", 0.5057, 0.9982, 0.0828], ["Ge", 0.7491, 0.2449, 0.0855], ["Si", 0.4969, 0.5067, 0.0868], ["Ge", 0.7521, 0.7461, 0.0828], ["Si", 0.1196, 0.3649, 0.0464], ["Ge", 0.3789, 0.1164, 0.0382], ["Si", 0.1199, 0.8776, 0.0428], ["Ge", 0.3811, 0.6326, 0.0402], ["Si", 0.6137, 0.3721, 0.0488], ["Ge", 0.8836, 0.123, 0.0426], ["Si", 0.6267, 0.8735, 0.0388], ["Ge", 0.8915, 0.6229, 0.0384], ["Si", 0.026, 0.2269, 0.0018], ["Ge", 0.2253, 0.01, 0.9953], ["Si", 0.9932, 0.7756, 0.9972], ["Ge", 0.258, 0.4782, 0.0075], ["Si", 0.4721, 0.2822, 0.0053], ["Ge", 0.7819, 0.9777, 0.9982], ["Si", 0.5342, 0.7252, 0.9976], ["Ge", 0.7294, 0.5027, 0.0073], ["O", 0.0684, 0.2836, 0.8263], ["O", 0.4251, 0.0379, 0.8846], ["Al", 0.073, 0.4665, 0.6688], ["Al", 0.4741, 0.66, 0.9096], ["O", 0.1444, 0.8258, 0.691], ["Ta", 0.3946, 0.1658, 0.8498], ["Ta", 0.4877, 0.3482, 0.6273], ["O", 0.5202, 0.2657, 0.8775], ["O", 0.0395, 0.6923, 0.8799], ["O", 0.5673, 0.3146, 0.5128], ["O", 0.2106, 0.9689, 0.5193], ["Ta", 0.4676, 0.5907, 0.798], ["O", 0.4455, 0.4961, 0.7538], ["Al", 0.805, 0.0088, 0.5531], ["O", 0.01, 0.9917, 0.6504], ["Ta", 0.6053, 0.7843, 0.5663], ["Al", 0.0734, 0.1404, 0.8502], ["Ta", 0.2722, 0.8199, 0.5248], ["O", 0.7325, 0.4271, 0.9568], ["O", 0.3284, 0.5541, 0.8279], ["O", 0.4403, 0.9544, 0.715], ["O", 0.8034, 0.393, 0.5589], ["O", 0.4969, 0.756, 0.9513], ["O", 0.6181, 0.2832, 0.589], ["O", 0.4509, 0.4164, 0.6785], ["O", 0.0454, 0.0513, 0.4613], ["O", 0.2516, 0.9506, 0.9463], ["O", 0.8788, 0.8886, 0.4399], ["Ta", 0.1938, 0.9344, 0.7997], ["O", 0.1572, 0.7798, 0.777], ["Ta", 0.7113, 0.775, 0.853], ["Ta", 0.3208, 0.4074, 0.7194], ["Ta", 0.0878, 0.1294, 0.5145], ["O", 0.7764, 0.0406, 0.6067], ["O", 0.5289, 0.071, 0.4664], ["O", 0.7375, 0.8624, 0.5452], ["O", 0.7528, 0.2652, 0.9041], ["O", 0.607, 0.5178, 0.8189], ["Al", 0.5208, 0.8565, 0.7472], ["Ta", 0.21, 0.4272, 0.8273], ["O", 0.7098, 0.7339, 0.4676], ["O", 0.7425, 0.8089, 0.7992], ["O", 0.3378, 0.3009, 0.6127], ["O", 0.9267, 0.4698, 0.9069], ["O", 0.315, 0.6753, 0.906], ["O", 0.3685, 0.3733, 0.9898], ["O", 0.2509, 0.0707, 0.6442], ["Ta", 0.1122, 0.7013, 0.7269], ["O", 0.7879, 0.0182, 0.7598], ["O", 0.0705, 0.1459, 0.7065], ["O", 0.5463, 0.9795, 0.7814], ["O", 0.9911, 0.2839, 0.5131], ["O", 0.5227, 0.5049, 0.9144], ["Ta", 0.4095, 0.0876, 0.7493], ["O", 0.9454, 0.1103, 0.882], ["O", 0.7686, 0.9039, 0.8838], ["O", 0.386, 0.8891, 0.4434], ["O", 0.0981, 0.5527, 0.6247], ["Al", 0.2842, 0.1555, 0.5988], ["Ta", 0.1624, 0.6296, 0.9192], ["O", 0.9544, 0.2852, 0.9644], ["O", 0.8827, 0.3727, 0.4401], ["O", 0.8874, 0.8648, 0.9805], ["O", 0.5884, 0.1497, 0.7307], ["O", 0.9164, 0.7376, 0.6111], ["O", 0.3059, 0.3138, 0.8523], ["O", 0.0065, 0.5256, 0.471], ["Ta", 0.0361, 0.6513, 0.5855], ["O", 0.5422, 0.256, 0.9614], ["O", 0.1671, 0.1621, 0.5642], ["O", 0.7119, 0.362, 0.6907], ["O", 0.0612, 0.0248, 0.812], ["O", 0.2381, 0.5922, 0.7208], ["Ta", 0.639, 0.4211, 0.5491], ["Ta", 0.6621, 0.1205, 0.7865], ["O", 0.6621, 0.7243, 0.615], ["O", 0.5622, 0.9279, 0.5984], ["O", 0.3237, 0.0615, 0.8038], ["Ta", 0.7873, 0.0801, 0.8934], ["O", 0.1243, 0.1327, 0.9843], ["O", 0.4271, 0.111, 0.5794], ["O", 0.0066, 0.564, 0.7063], ["O", 0.3674, 0.3798, 0.4419], ["O", 0.9283, 0.3326, 0.7451], ["O", 0.2344, 0.3905, 0.7719], ["Al", 0.7235, 0.4347, 0.7971], ["O", 0.2414, 0.8869, 0.8523], ["O", 0.5542, 0.7208, 0.8664], ["O", 0.7413, 0.4781, 0.4936], ["O", 0.8549, 0.4275, 0.8273], ["O", 0.2137, 0.1168, 0.8742], ["O", 0.521, 0.5523, 0.4632], ["O", 0.5656, 0.1797, 0.6497], ["Al", 0.6713, 0.2099, 0.6898], ["O", 0.1647, 0.7441, 0.5629], ["O", 0.947, 0.0491, 0.5367], ["Al", 0.2776, 0.9809, 0.8952], ["O", 0.2055, 0.2161, 0.4787], ["O", 0.1903, 0.512, 0.9592], ["Al", 0.9705, 0.3693, 0.7945], ["O", 0.7716, 0.5222, 0.7555], ["Al", 0.7898, 0.7424, 0.6454], ["O", 0.139, 0.4952, 0.8787], ["O", 0.9729, 0.5489, 0.5469], ["Ta", 0.9618, 0.5524, 0.8599], ["O", 0.2327, 0.0033, 0.7411], ["Al", 0.9471, 0.2386, 0.7014], ["Ta", 0.5939, 0.3528, 0.9183], ["O", 0.5223, 0.4774, 0.5925], ["Ta", 0.8294, 0.4782, 0.7045], ["O", 0.0784, 0.7265, 0.9603], ["Al", 0.8555, 0.015, 0.6523], ["O", 0.6982, 0.0956, 0.8442], ["O", 0.4934, 0.1872, 0.8005], ["O", 0.8137, 0.6484, 0.8611], ["O", 0.6369, 0.6235, 0.9922], ["O", 0.0513, 0.5091, 0.8072], ["Ta", 0.9056, 0.426, 0.509], ["O", 0.9479, 0.3687, 0.6688], ["O", 0.6481, 0.7899, 0.7262], ["O", 0.9387, 0.7723, 0.7415], ["O", 0.7128, 0.2801, 0.7861], ["O", 0.7523, 0.051, 0.9495], ["O", 0.7897, 0.609, 0.6732], ["Ta", 0.795, 0.8553, 0.7414], ["Al", 0.8569, 0.3559, 0.9332], ["Ta", 0.1464, 0.012, 0.6832], ["O", 0.821, 0.1449, 0.684], ["O", 0.4561, 0.746, 0.7779], ["O", 0.3567, 0.235, 0.7263], ["Ta", 0.5849, 0.094, 0.5948], ["O", 0.8064, 0.8779, 0.6768], ["O", 0.2403, 0.7361, 0.4764], ["O", 0.748, 0.1986, 0.4692], ["O", 0.4343, 0.8032, 0.5423], ["O", 0.6671, 0.0936, 0.5406], ["Al", 0.6163, 0.1701, 0.4952], ["O", 0.1971, 0.3846, 0.6827], ["O", 0.6194, 0.6173, 0.5394], ["Al", 0.6492, 0.6059, 0.4858]]}, "definitions": "The barrier for holes is the channel's valence edge less the insulator's, and that for electrons is the insulator's conduction edge less the channel's. By our own rule, the glass's valence edge passes over one filled level for every 20 anions, which in oxides usually puts it 0.2 to 0.7 eV under the highest, and with nitrogen can put it further. Its conduction edge passes over up to as many empty levels that are spread over fewer than ten atoms.", "run_times": ["r²SCAN and HSE06 on the channel's crystal in our DFT code (8 atoms): 40 s on 16 vCPUs (AMD EPYC).", "melt, quench and vibrations of the glass with PET-MAD, 6 runs (105 atoms): 1,544 to 1,998 s each on 4 vCPUs (AMD EPYC, Intel Xeon).", "r²SCAN relaxation of the glass in our DFT code, 6 runs (105 atoms): 143 to 488 s each on 16 vCPUs (AMD EPYC).", "levels of the glass in our DFT code, once with HSE06 and twice with dielectric-dependent PBE0, 6 runs (105 atoms): 181 to 343 s each on 16 vCPUs (AMD EPYC).", "melt and quench of the insulator on the channel with PET-MAD, 10 runs (228 atoms): 685 to 3,094 s each on 16 vCPUs (AMD EPYC, Intel Xeon).", "r²SCAN relaxation of the stack in our DFT code, 10 runs (228 atoms): 155 to 822 s each on 16 vCPUs (AMD EPYC, Intel Xeon)."]}